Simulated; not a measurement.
{"material": "amorphous SiO₂/largely crystalline HfO₂ with an oxide layer of 50% Eu and 50% Lu, at 10.9×10¹⁴ cations/cm²", "family": "thinner and thicker dipole layers between amorphous silica and largely crystalline hafnia", "design": {"dopant": "Eu", "codopant": "Lu", "share": 50, "cations": 12}, "added_cations_1e14_per_cm2": {"Eu": 5.44, "Lu": 5.44}, "method": "Learned potentials made this structure. NEP89 quenched the two films, and PET-MAD relaxed them, and then, with every mass set to 25 u, melted the middle of the stack at 5000 K, held it at 3200 K for 4.5 ps, cooled it to 1400 K in 9 ps and then to 100 K, and relaxed it. r²SCAN in VASP at 420 eV (PAW, Γ point, dipole correction) then relaxed it for up to 12 steps, towards 0.12 eV/Å. Atoms tagged 0 stayed where the potentials put them, and those tagged 2 moved as one body. A threshold shift is the vacuum step of a blank, which is the same stack with a layer of HfO₂, less this stack's. The learned potential is poor for open 4f shells, so it melted Y in place of Eu, and only the DFT relaxation tells the two apart. There Eu is trivalent, with its 4f electrons held in the core, so their levels are left out of the gap. Our DFT code has no PAW file of Eu, Gd or Yb with 4f in the core, so VASP calculated these cells. The undoped ones are our DFT code's. The blank's layer has as many cations as this one. What HSE06 adds to the blank is taken from a blank with eight. No cell was tested for whether bonds still join the silica to the hafnia.", "check_against_measurements": "At this dose the method failed its check. With La, Al and Y, mean shifts from the blank were 0.37 V off, where predicting no shift gives 0.29, though the three came out in the measured order. From the stack with no layer, which wasn't the check's zero, they were 0.20 V off. The measured values were interpolated or scaled from other doses, and the other elements and quantities are unchecked at this one. No measured shift was compared for Eu. No measured shift was compared for Lu.", "limits": "There is no silicon channel, gate metal or fixed charge, and the layer was put at the interface by hand. The potentials have no explicit long-range electrostatics. PET-MAD's energies favour large dipoles more than r²SCAN's do, so it probably exaggerates differences between layers. The slab's free faces can set its gap. The melt's height is fixed by an assumed volume for each oxide, which the added thickness mostly repeats.", "note": "This is one small glass. Its step scatters from glass to glass by 0.6 to 1.2 V, depending on the layer, so only the mean of many is a prediction. A state's shares are of its weight inside VASP's PAW spheres, and another division would give other shares.", "zero_of_the_shifts": "The blank only adds HfO₂ to HfO₂, which should shift nothing, yet its vacuum step lies 0.41 ± 0.05 V from that of the stack with no layer, for an unknown cause. So the zero of these shifts is unsure by about that much, and those from the blank were mostly more negative than the measured ones.", "threshold_shift_of_all_cells_V": {"mean": -0.545, "standard_error": 0.083, "cells": 128, "mean_from_the_stack_with_no_layer": -0.135}, "r2SCAN": {"vacuum_step_hafnia_less_silica_eV": -2.737, "slab_gap_eV": 2.646, "highest_filled_state_shares": {"O": 0.89, "Si": 0.0, "Hf": 0.0, "Lu": 0.05, "Eu": 0.06}, "lowest_empty_state_shares": {"O": 0.15, "Si": 0.0, "Hf": 0.85, "Lu": 0.0, "Eu": 0.0}, "threshold_shift_V": 1.023, "largest_force_left_eV_per_angstrom": 0.367, "dopants": {"Eu": {"effective_coordination_number": 5.16, "oxygen_bond_angstrom": 2.281, "share_of_its_oxygens_on_Si": 0.39, "share_of_its_oxygens_on_Hf": 0.46}, "Lu": {"effective_coordination_number": 5.04, "oxygen_bond_angstrom": 2.175, "share_of_its_oxygens_on_Si": 0.4, "share_of_its_oxygens_on_Hf": 0.48}}, "Si_O_Si_bridges": 39, "oxygens_on_one_Si": 17, "O_O_bonds": 0}, "structure_from_the_learned_potentials": {"cell_angstrom": [10.5, 10.5, 31.0], "elements": "O Si Si O O Si Si O O Si O O O O O O Si Si O O O O O Si O O O O O Si O O Si Si Si O O O O O Si O Si O O Si O Si O O O O O O Si Si Si O Si O Si O O O O O Si Si Si O O O O O O O Hf O O Hf Hf O Hf O Hf O O Hf O O O Hf O O Hf O Hf O O Hf O O O O Hf O O O Hf Hf O O O Hf O Hf O Hf O O O Hf O Hf O Hf O O O Hf O O Hf O O Hf O Hf O O O Hf O O O O O O O O O O O Lu Lu Eu Eu O Lu O O Eu O Eu Eu Lu Lu Eu O O O O O Lu", "tags": "011101101001001000001100111100000101100011010011010001100011010011011000122121121211212112122221111211222212211222212111211221121211122122112122111111111111111111111111111111", "positions_angstrom": [[3.617, 1.126, 7.575], [2.452, 8.197, 14.078], [6.588, 1.481, 11.085], [7.471, 0.796, 9.962], [2.63, 7.328, 5.749], [5.312, 0.906, 18.057], [6.598, 2.951, 13.465], [6.095, 4.151, 5.986], [9.092, 0.511, 18.0], [1.507, 3.139, 6.372], [9.418, 0.23, 6.203], [1.902, 8.167, 10.208], [2.141, 4.634, 6.133], [0.182, 6.115, 6.195], [6.35, 3.221, 10.404], [10.441, 2.784, 6.039], [6.279, 2.517, 6.176], [1.749, 6.162, 6.525], [7.219, 9.412, 7.054], [8.988, 1.961, 8.126], [5.052, 2.515, 13.746], [8.383, 5.074, 10.806], [2.459, 2.173, 5.475], [8.832, 9.543, 7.155], [6.629, 4.388, 12.671], [5.033, 6.646, 13.627], [1.91, 7.315, 12.744], [4.949, 8.175, 11.441], [9.32, 8.074, 6.759], [2.61, 7.685, 8.844], [4.846, 8.746, 6.516], [6.202, 2.205, 7.775], [6.778, 5.261, 6.976], [5.822, 6.338, 15.043], [9.443, 6.507, 7.131], [9.939, 1.276, 10.563], [7.357, 1.905, 12.446], [1.699, 2.822, 7.966], [9.465, 6.393, 8.762], [7.808, 2.2, 5.724], [0.925, 7.913, 11.501], [5.923, 5.967, 10.636], [3.26, 8.761, 6.292], [0.222, 9.182, 12.095], [5.09, 1.649, 5.459], [9.194, 1.832, 6.501], [2.726, 1.801, 10.092], [5.176, 8.227, 13.067], [9.324, 9.931, 8.654], [1.75, 9.481, 17.948], [3.969, 6.852, 9.158], [2.619, 8.9, 7.77], [6.53, 4.688, 8.476], [10.385, 6.718, 11.193], [6.871, 4.786, 11.138], [3.077, 2.262, 8.602], [6.088, 8.315, 7.422], [6.265, 6.781, 6.931], [9.793, 5.633, 10.153], [0.244, 4.407, 9.975], [3.602, 1.123, 5.945], [5.117, 1.01, 11.223], [8.343, 5.433, 6.632], [1.749, 6.509, 8.132], [5.296, 5.052, 15.806], [5.551, 7.67, 15.992], [5.746, 3.326, 8.853], [9.007, 0.872, 9.37], [5.227, 7.34, 10.102], [5.972, 8.356, 9.054], [3.092, 10.142, 5.442], [4.138, 3.494, 8.703], [1.515, 2.644, 21.918], [0.226, 7.907, 23.535], [0.274, 9.658, 25.489], [9.61, 5.821, 20.836], [1.64, 9.657, 24.014], [1.441, 9.2, 14.83], [4.478, 2.912, 20.881], [6.889, 2.65, 24.033], [10.478, 7.751, 21.335], [5.478, 0.905, 23.544], [10.464, 1.151, 21.357], [2.794, 3.616, 15.236], [9.481, 4.401, 25.125], [4.355, 5.829, 21.107], [8.333, 9.654, 25.555], [0.488, 4.394, 21.497], [2.657, 3.868, 12.134], [8.0, 4.4, 23.746], [6.178, 7.568, 19.595], [6.889, 6.151, 24.033], [3.076, 9.655, 25.549], [8.335, 6.154, 25.555], [1.64, 2.656, 24.012], [1.182, 7.706, 19.764], [5.793, 4.328, 21.366], [8.803, 0.345, 20.893], [1.289, 2.72, 17.867], [6.892, 9.652, 24.028], [1.026, 9.606, 21.661], [6.73, 2.57, 21.964], [5.519, 2.65, 25.505], [5.473, 4.4, 23.546], [1.639, 6.157, 24.014], [2.755, 7.907, 23.73], [9.34, 3.5, 16.703], [8.004, 7.902, 23.741], [9.479, 7.903, 25.124], [5.231, 8.146, 17.844], [6.798, 6.266, 21.901], [5.475, 7.896, 23.546], [8.334, 2.65, 25.558], [9.481, 0.904, 25.124], [5.52, 6.148, 25.505], [5.382, 7.771, 21.468], [0.224, 4.405, 23.533], [5.44, 1.058, 21.355], [9.707, 7.662, 15.959], [8.863, 8.261, 20.178], [0.276, 2.656, 25.49], [0.939, 3.452, 15.911], [9.888, 3.011, 20.551], [4.222, 4.404, 25.127], [5.518, 9.652, 25.496], [2.789, 6.392, 20.014], [1.448, 6.262, 21.913], [2.757, 0.904, 23.728], [6.94, 4.588, 19.823], [4.222, 7.903, 25.127], [3.652, 0.49, 20.55], [6.22, 9.629, 21.773], [2.289, 9.614, 19.894], [2.753, 4.409, 23.731], [0.275, 6.154, 25.491], [8.01, 9.961, 19.254], [0.228, 0.91, 23.533], [4.224, 0.903, 25.125], [4.209, 2.106, 18.043], [6.248, 1.313, 16.808], [8.006, 0.903, 23.738], [7.87, 6.332, 19.768], [3.077, 2.655, 25.541], [3.076, 6.157, 25.546], [3.572, 8.258, 20.769], [8.691, 10.466, 14.879], [3.547, 7.016, 18.288], [2.604, 6.953, 15.122], [7.439, 6.408, 14.914], [4.516, 9.974, 17.98], [1.525, 1.444, 12.785], [7.157, 9.006, 17.636], [3.804, 8.97, 13.618], [0.628, 0.698, 17.518], [7.772, 8.643, 15.42], [1.23, 7.567, 16.747], [10.076, 4.236, 18.557], [1.746, 4.605, 19.886], [3.497, 1.934, 12.301], [1.116, 0.843, 19.734], [6.282, 0.75, 19.429], [4.848, 3.046, 15.909], [0.722, 5.369, 17.057], [0.942, 2.72, 10.986], [2.713, 2.497, 19.672], [2.311, 5.164, 13.703], [8.331, 1.622, 16.088], [0.133, 0.097, 13.687], [0.297, 1.547, 15.595], [8.644, 5.898, 18.061], [0.327, 4.728, 14.46], [6.513, 8.851, 13.627], [7.27, 3.057, 14.898], [9.183, 5.609, 15.815]]}, "structure_after_r2SCAN": {"cell_angstrom": [10.5, 10.5, 31.0], "elements": "O Si Si O O Si Si O O Si O O O O O O Si Si O O O O O Si O O O O O Si O O Si Si Si O O O O O Si O Si O O Si O Si O O O O O O Si Si Si O Si O Si O O O O O Si Si Si O O O O O O O Hf O O Hf Hf O Hf O Hf O O Hf O O O Hf O O Hf O Hf O O Hf O O O O Hf O O O Hf Hf O O O Hf O Hf O Hf O O O Hf O Hf O Hf O O O Hf O O Hf O O Hf O Hf O O O Hf O O O O O O O O O O O Lu Lu Eu Eu O Lu O O Eu O Eu Eu Lu Lu Eu O O O O O Lu", "tags": "011101101001001000001100111100000101100011010011010001100011010011011000122121121211212112122221111211222212211222212111211221121211122122112122111111111111111111111111111111", "positions_angstrom": [[3.617, 1.126, 7.575], [2.493, 8.221, 14.054], [6.594, 1.464, 11.066], [7.445, 0.777, 9.928], [2.63, 7.328, 5.749], [5.369, 0.931, 18.069], [6.62, 2.938, 13.427], [6.095, 4.151, 5.986], [9.146, 0.626, 18.015], [1.507, 3.139, 6.372], [9.418, 0.23, 6.203], [1.898, 8.159, 10.206], [2.141, 4.634, 6.133], [0.182, 6.115, 6.195], [6.372, 3.212, 10.397], [10.441, 2.784, 6.039], [6.279, 2.517, 6.176], [1.749, 6.162, 6.525], [7.219, 9.412, 7.054], [8.988, 1.961, 8.126], [5.066, 2.531, 13.696], [8.426, 5.03, 10.793], [2.459, 2.173, 5.475], [8.832, 9.543, 7.155], [6.675, 4.378, 12.651], [5.084, 6.659, 13.644], [1.935, 7.332, 12.732], [4.993, 8.16, 11.445], [9.32, 8.074, 6.759], [2.61, 7.685, 8.844], [4.846, 8.746, 6.516], [6.202, 2.205, 7.775], [6.778, 5.261, 6.976], [5.868, 6.38, 15.063], [9.443, 6.507, 7.131], [9.887, 1.272, 10.586], [7.38, 1.883, 12.424], [1.699, 2.822, 7.966], [9.465, 6.393, 8.762], [7.808, 2.2, 5.724], [0.929, 7.914, 11.494], [5.954, 5.962, 10.625], [3.26, 8.761, 6.292], [0.24, 9.188, 12.086], [5.09, 1.649, 5.459], [9.194, 1.832, 6.501], [2.743, 1.811, 10.101], [5.228, 8.232, 13.058], [9.324, 9.931, 8.654], [1.814, 9.596, 17.992], [3.969, 6.852, 9.158], [2.619, 8.9, 7.77], [6.53, 4.688, 8.476], [10.36, 6.736, 11.218], [6.903, 4.778, 11.114], [3.077, 2.262, 8.602], [6.088, 8.315, 7.422], [6.265, 6.781, 6.931], [9.813, 5.653, 10.145], [0.327, 4.485, 9.935], [3.602, 1.123, 5.945], [5.118, 1.022, 11.227], [8.343, 5.433, 6.632], [1.749, 6.509, 8.132], [5.345, 5.12, 15.874], [5.604, 7.728, 16.003], [5.746, 3.326, 8.853], [8.987, 0.863, 9.363], [5.238, 7.331, 10.092], [5.972, 8.356, 9.054], [3.092, 10.142, 5.442], [4.138, 3.494, 8.703], [1.524, 2.764, 21.939], [0.202, 8.018, 23.53], [0.251, 9.769, 25.485], [9.632, 5.939, 20.841], [1.617, 9.768, 24.01], [1.491, 9.235, 14.81], [4.578, 3.012, 20.843], [6.866, 2.761, 24.029], [10.516, 7.859, 21.329], [5.455, 1.016, 23.54], [10.49, 1.251, 21.357], [2.808, 3.688, 15.214], [9.458, 4.512, 25.121], [4.397, 5.926, 21.117], [8.31, 9.765, 25.551], [0.502, 4.51, 21.49], [2.688, 3.91, 12.145], [7.977, 4.511, 23.742], [6.218, 7.65, 19.617], [6.866, 6.262, 24.028], [3.053, 9.766, 25.545], [8.312, 6.265, 25.55], [1.617, 2.767, 24.008], [1.233, 7.817, 19.783], [5.852, 4.441, 21.358], [8.845, 0.429, 20.899], [1.292, 2.793, 17.836], [6.869, 9.763, 24.024], [1.062, 9.698, 21.695], [6.762, 2.685, 21.984], [5.496, 2.761, 25.501], [5.45, 4.51, 23.542], [1.616, 6.268, 24.01], [2.732, 8.018, 23.726], [9.333, 3.601, 16.608], [7.98, 8.013, 23.737], [9.456, 8.014, 25.12], [5.299, 8.189, 17.851], [6.813, 6.374, 21.929], [5.452, 8.007, 23.542], [8.31, 2.761, 25.554], [9.458, 1.014, 25.119], [5.497, 6.259, 25.501], [5.419, 7.873, 21.466], [0.2, 4.516, 23.529], [5.481, 1.167, 21.353], [9.733, 7.731, 15.917], [8.916, 8.369, 20.17], [0.253, 2.767, 25.486], [0.961, 3.514, 15.879], [9.909, 3.091, 20.603], [4.199, 4.515, 25.123], [5.495, 9.763, 25.492], [2.833, 6.501, 20.039], [1.455, 6.368, 21.932], [2.734, 1.015, 23.724], [6.998, 4.72, 19.824], [4.199, 8.014, 25.123], [3.699, 0.583, 20.591], [6.248, 9.731, 21.81], [2.332, 9.72, 19.924], [2.73, 4.52, 23.727], [0.252, 6.265, 25.487], [8.07, 10.066, 19.241], [0.205, 1.021, 23.529], [4.2, 1.014, 25.121], [4.254, 2.117, 18.046], [6.339, 1.319, 16.844], [7.983, 1.014, 23.734], [7.93, 6.466, 19.746], [3.054, 2.766, 25.537], [3.053, 6.268, 25.542], [3.606, 8.35, 20.792], [8.66, 10.504, 14.941], [3.621, 7.054, 18.326], [2.659, 6.978, 15.099], [7.482, 6.44, 14.928], [4.58, 9.996, 18.014], [1.606, 1.432, 12.797], [7.218, 9.047, 17.677], [3.857, 8.975, 13.609], [0.675, 0.778, 17.516], [7.793, 8.682, 15.423], [1.282, 7.627, 16.75], [10.021, 4.274, 18.536], [1.758, 4.739, 19.896], [3.524, 1.997, 12.256], [1.138, 0.924, 19.75], [6.325, 0.8, 19.456], [4.876, 3.077, 15.896], [0.732, 5.407, 17.005], [0.913, 2.743, 10.983], [2.741, 2.613, 19.661], [2.356, 5.202, 13.678], [8.374, 1.68, 16.084], [0.093, 0.145, 13.66], [0.287, 1.613, 15.62], [8.664, 6.037, 18.039], [0.365, 4.761, 14.397], [6.557, 8.864, 13.639], [7.263, 3.03, 14.877], [9.262, 5.688, 15.726]]}, "run_times": ["melt and quench of 2 cells with the learned potential PET-MAD, 64 runs (174 atoms): 2,977 to 5,186 s each on 4 vCPUs (AMD EPYC, Intel Xeon).", "r²SCAN relaxation in VASP, 128 runs (174 atoms): 2,202 to 7,858 s each on 16 vCPUs (AMD EPYC, Intel Xeon).", "HSE06 single point in VASP, 4 runs (174 atoms): 1,638 to 2,605 s each on 16 vCPUs (AMD EPYC, Intel Xeon)."]}